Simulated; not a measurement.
{"formula": "InSb", "space_group": "P6_3mc", "property": "point defect", "of": {"defect": "Ce on In's site"}, "method": {"name": "r²SCAN+rVV10 supercell at one k-point, searched from several starting structures in PBEsol, corrected for its size, and set against HSE06's band edges", "program": "VASP 6.6.1, with our DFT code for the band edges and the permittivity, and pydefect 0.10.1 for the correction", "known_error": "Levels of a 4f shell weren't checked against measurement, but in r²SCAN Eu's lay 1.1 and 2.9 eV nearer the valence band, in two crystals, than an empirical model of spectra puts them; formation energies were 0.5 eV off for Schottky and Frenkel pairs, nearly all in halides, and a like calculation of neutral oxygen vacancies was 0.8 eV off."}, "notes": ["The band edges are HSE06's, by our DFT code, 0.4 eV apart. Aligned by the mean electrostatic potential, HSE06's valence-band top lies 0.12 eV below r²SCAN+rVV10's, and its conduction-band bottom 0.11 eV above r²SCAN+rVV10's, whose gap is 0.13 eV with the supercell's settings. Spin–orbit coupling is left out, and may narrow that gap by up to a few tenths of an eV. Unless it is said below, a deep level stays put while those edges move, so its depth changes by that edge's shift.", "The remaining notes are on the crystal's structure and ground state.", "A real form can lie above another if it is made at high pressure or temperature. DFT can also misrank two forms, as r²SCAN puts rutile above anatase, and hcp Co above bcc.", "With spin–orbit coupling a gap in r²SCAN+rVV10 is usually too narrow, so it needn't be nearer the real one than the gap without."], "caution": "Some of these results are doubtful; see the notes after them.", "values": {"stable_charges": null, "transition_levels": null, "formation_energy_with_fermi_level_at_valence_band_top_eV": null, "formation_energy_with_fermi_level_in_mid_gap_eV": null}, "structure": {"cell": {"a": 4.597, "c": 7.575}, "sites": [["In", "2b", "1/3", "2/3", 0], ["Sb", "2b", "1/3", "2/3", 0.3737]], "relaxed_in": "r²SCAN+rVV10", "starting_structure": "a calculated one from the Materials Project"}, "ground_state": {"method": "r²SCAN+rVV10", "program": "our DFT code", "energy_above_hull_meV_per_atom": 9, "magnetic_order": "none"}, "notes_on_the_results": {"notes": ["Charges from +2 to −3 were calculated, in a supercell of 48 atoms whose images lie 11.9 Å apart. There, at one mean-value k-point, away from Γ, VASP relaxed 23 defect structures with PBEsol, and then, with r²SCAN+rVV10, the best at each charge that the defect held. A relaxation stops, often at its first step in the second functional, once it is predicted to gain under 4 meV more in the first or 8 meV in the second, and that gain is counted. One that runs out of steps may have up to 50 meV left. The size correction (after Kumagai and Oba) uses a static permittivity of 14.0 to 15.3 by axis, from our DFT code's perturbation theory with r²SCAN. That functional gives this crystal a direct gap of only 0.14 eV, so the permittivity is a rough one, from a coarse k-mesh that avoids the points of high symmetry.", "The defect's levels aren't settled, since at a charge of −1 a run didn't finish or didn't settle.", "The study goes on without counting those runs of the defect, so none of the numbers below is settled. The states that are counted give no level in the gap.", "At a charge of 0, with one unpaired electron and 94% of the atoms' spin on one Ce, it has 6 Sb at 3.08 to 3.44 Å and 4 In at 3.27 to 3.70 Å, where In had 4 Sb at 2.82 Å (of which 1 Sb is now 5.05 Å away), and lies 2.7 Å off the site.", "Formation energy, not settled: 1.58 eV with the Fermi level in mid-gap (1.58 eV at the valence-band top and 1.58 eV at the conduction-band bottom), under the conditions of growth that favour the defect most, with chemical potentials, counted from the elements at 0 K, of −2.34 eV for Ce and 0.00 eV for In, in equilibrium with solid CeSb from the Materials Project.", "At a charge of −1 at least one starting structure didn't settle, or rearranged the whole cell, and is left out. Where Ce has a partly filled d or f shell, its levels are less sure, since r²SCAN misplaces such a shell. Spin–orbit coupling is left out, though it is strong in the f shell of Ce.", "At a charge of 0 it has moved so far that it is really an interstitial beside a vacancy. Only the nearest neighbours are listed, so longer bonds may be left out.", "The remaining notes are on the crystal's structure and ground state.", "The crystal lies 9 meV per atom above another structure of this formula, a measured one (COD 9008853) in space group F-43m.", "In r²SCAN+rVV10, a gap as narrow as this crystal's is often half the real one, or less."]}, "run_times": {"this_property": ["Our DFT code, r²SCAN single point, 2 runs (4 atoms): 12 s (75 k-points) and 14 s (320 k-points) on 4 vCPUs (Intel Xeon).", "Our DFT code, r²SCAN single point with band energies, 3 runs (4 atoms, 196 k-points): from 5 s (bands at 4 k-points) to 25 s (bands at 90 k-points) on 4 vCPUs, summing to 43 s.", "Our DFT code, HSE06 single point (4 atoms, 144 k-points): 15 s on 16 vCPUs (AMD EPYC).", "Our DFT code, HSE06 single point with band energies, 2 runs (4 atoms, 144 k-points, bands at 3 k-points): 29 to 39 s each on 16 vCPUs.", "Our DFT code, r²SCAN DFPT permittivity and Born charges with their ground state (4 atoms, 75 k-points): 98 s on 4 vCPUs (AMD EPYC).", "Our DFT code, r²SCAN DFPT Γ-point phonons with their ground state (4 atoms, 75 k-points): 3.7 min on 4 vCPUs (AMD EPYC).", "pydefect, finite-size charge corrections, 28 runs: 1 to 3 s each on 4 vCPUs (AMD EPYC), summing to 70 s.", "Its runs, timed or not, include those on the perfect crystal, and any on an element, but not those behind its hull of competing phases."]}}